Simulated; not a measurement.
{"formula": "Ni2NbSn", "space_group": "Fm-3m", "property": "electron–phonon coupling and superconductivity", "method": {"name": "An attempt at harmonic phonons and their coupling to the electrons by linear response in PBEsol, with spin–orbit coupling", "program": "dft", "known_error": "In our tests on 11 heavy superconductors it gave 0.4 to 3.4 times the measured transition temperatures, and typically 0.8 times."}, "notes": ["The second relaxation has no spin–orbit coupling.", "It's in PBEsol since we don't run r²SCAN's linear response with spin–orbit coupling.", "The remaining notes are on the crystal's structure and ground state.", "A real form can lie above another if it is made at high pressure or temperature. DFT can also misrank two forms, as r²SCAN puts rutile above anatase, and hcp Co above bcc."], "values": {"electron_phonon_coupling_lambda": null, "superconducting_temperature_K": null}, "structure": {"cell": {"a": 6.149}, "sites": [["Ni", "8c", 0.25, 0.25, 0.25], ["Nb", "4a", 0, 0, 0], ["Sn", "4b", 0.5, 0.5, 0.5]], "relaxed_in": "r²SCAN", "starting_structure": "a measured one from the Crystallography Open Database"}, "measured": ["The measured superconducting critical temperature is 3.4 K (quoted by Winterlik et al., arXiv:0808.2356, 2008).", "Another published value of the superconducting critical temperature is 2.9 K (quoted by Sreenivasa Reddy et al., arXiv:1603.01104, 2016).", "The measured Sommerfeld coefficient is 5.15 mJ/K² per mole of formula units (quoted by Sreenivasa Reddy et al., arXiv:1603.01104, 2016).", "Another published value of the Sommerfeld coefficient is 4 mJ/K² per mole of formula units (quoted by Sreenivasa Reddy et al., arXiv:1603.01104, 2016).", "A measured coefficient includes the enhancement of the electrons' mass by phonons and by spin fluctuations."], "ground_state": {"method": "r²SCAN", "program": "dft", "energy_above_hull_meV_per_atom": 88, "magnetic_order": "none"}, "notes_on_the_results": {"notes": ["No value is given. In PBEsol it has an imaginary harmonic phonon, of 3.8i meV at q = (0.67, 0, 0) in the reciprocal axes of the cell that is given. The crystal may distort, or be held by its atoms' own motion, or the functional may be wrong. A mode this small can also come from too few k-points. Over the two modes of that frequency, Ni has 84% of the atoms' mean square displacement and Sn 16%. Of the mean square motion between Ni and its nearest neighbours (Nb and Sn), 15% is along the bonds and the rest across them. For the linear response, the crystal was first relaxed again in PBEsol, where its volume is 1.5% smaller.", "The remaining notes are on the crystal's structure and ground state.", "Another structure of this formula, one from Alexandria in space group P6_3/mmc, lies 47 meV per atom below the crystal."]}, "run_times": {"this_property": ["PBEsol single point (4 atoms, 6×6×6 k-mesh): 4 s on 4 vCPUs (Intel Xeon 6975P-C).", "PBEsol relaxation, 2 runs (4 atoms): 5 s (9×9×9 k-mesh, 5 steps) and 15 s (15×15×15 k-mesh, 4 steps) on 4 vCPUs.", "PBEsol+SOC DFPT electron–phonon coupling with its ground state, Boltzmann resistivity and Eliashberg equations, stopped early after an imaginary phonon (4 atoms, 9×9×9 k-mesh, 3×3×3 q-mesh): 1.8 min on 60 vCPUs (Intel Xeon).", "Together these used 1.8 vCPU-hours."]}}